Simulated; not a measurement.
{"formula": "Sr2Pd3Ga4Sn", "space_group": "P-4m2", "property": "plasma frequency and Fermi velocity", "method": {"name": "r²SCAN", "program": "The DFT code and BoltzTraP2 26.3.1", "known_error": "In our tests on 28 metals, its plasma frequencies missed the measured ones by 13% in the median and were mostly too high, most of all in the magnets Fe and FeSn, at 1.7 and 2.6 times the measured."}, "notes": ["BoltzTraP2 interpolated the bands from 654 irreducible k-points. The sums over the Fermi surface are at 300 K, without spin–orbit coupling. The plasma frequency is Drude's, unscreened. All electrons are taken to have one mean free path λ, which isn't calculated. Correlations that make electrons heavier are left out."], "values": {"plasma_frequency_eV": 4.58, "rms_fermi_velocity_1e5_m_per_s": 5.92, "resistivity_times_mean_free_path_1e-16_ohm_m2": 14.3, "lowest_plasma_frequency_eV": 2.33, "highest_plasma_frequency_eV": 5.37, "resistivity_times_mean_free_path_along_best_axis_1e-16_ohm_m2": 10.4, "resistivity_times_mean_free_path_along_worst_axis_1e-16_ohm_m2": 55.0}, "structure": {"cell": {"a": 4.371, "c": 10.913}, "sites": [["Sr", "2g", 0, 0.5, 0.2582], ["Pd", "1a", 0, 0, 0], ["Pd", "2g", 0, 0.5, 0.6203], ["Ga", "1c", 0.5, 0.5, 0.5], ["Ga", "1d", 0, 0, 0.5], ["Ga", "2g", 0, 0.5, 0.8517], ["Sn", "1b", 0.5, 0.5, 0]], "relaxed_in": "r²SCAN", "starting_structure": "a calculated one from the Alexandria database"}, "ground_state": {"method": "r²SCAN", "program": "dft", "energy_above_hull_meV_per_atom": 45, "magnetic_order": "none"}, "notes_on_the_results": {"notes": ["The plasma frequency is 5.37 eV in the ab plane and 2.33 along c, with a root mean square of 4.58. On their own k-mesh, these sums have 0.48 states per eV and atom at the Fermi level.", "The resistivity times λ is 10.4 × 10⁻¹⁶ Ω m² in the ab plane and 55.0 along c, with a harmonic mean of 14.3."]}, "run_times": {"this_property": ["r²SCAN single point with band energies (10 atoms, 256 k-points, bands at 50 k-points): 34 s on 4 vCPUs (AMD EPYC).", "r²SCAN single point with band energies, 6 runs (10 atoms, 256 k-points): from 13 s (bands at 105 k-points) to 42 s (bands at 320 k-points) on 16 vCPUs (AMD EPYC), summing to 3.0 min.", "BoltzTraP2, band interpolation and Boltzmann transport, 4 runs (10 atoms, 7 bands): from 4 s (50 irreducible k-points) to 7 s (654 irreducible k-points) on 4 vCPUs (AMD EPYC), summing to 21 s.", "Together these used 51 vCPU-minutes."]}}